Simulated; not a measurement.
{"formula": "TaNbGaC", "space_group": "P-3m1", "property": "relaxed structure and formation energy", "method": {"name": "r²SCAN", "program": "dft", "known_error": "On alloys and other crystals with few anions or none in our tests, it missed measured formation enthalpies by 0.05 eV per atom and volumes by 1.5% on average. Its competing phases and elements may have used any of our builds. Put on one zero, their energies agreed within 0.13 meV per atom in nine of ten, but about one magnetic run in fifty ended in another state."}, "notes": ["A learned potential took the relaxation's first steps, and DFT finished it. No distortion of lower symmetry was looked for, except any that an order of spins or orbitals brings, so the crystal may be unstable against one.", "The values with spin–orbit coupling rest on a further run, with no atom moved. All the others leave it out.", "The hull is built from a list of measured and predicted phases of these elements, in the same method. Most of those were relaxed by a learned potential and then loosely by DFT, which in a few left the potential's cell as it was.", "In our tests the cohesive energies of 22 transition metals missed by 0.4 eV per atom on average, and a compound carries its elements' errors in proportion.", "The states at the Fermi level are averaged over about 0.1 eV.", "A label such as C1 counts that element's sites, in the structure's order.", "The formation energy is relative to bcc Ta, bcc Nb, α-Ga and graphite."], "values": {"formation_energy_eV_per_atom": -0.592, "energy_above_hull_meV_per_atom": 11, "cohesive_energy_eV_per_atom": 6.8, "band_gap_eV": 0.0, "states_at_fermi_level_per_eV_per_atom": 0.39, "unenhanced_sommerfeld_coefficient_mJ_per_K2_per_mol_of_atoms": 0.92, "density_g_per_cm3": 10.32, "volume_Å3_per_atom": 14.3, "magnetic_order": "none", "formation_energy_with_spin_orbit_eV_per_atom": -0.593, "band_gap_with_spin_orbit_eV": 0.0, "states_at_fermi_level_with_spin_orbit_per_eV_per_atom": 0.41, "dimensions_of_bonding": 3, "is_polar": false, "nearest_neighbours_Å": {"Nb–C": 2.18, "Ta–C": 2.18, "Ta–Ga": 2.82}, "neighbours": {"Ta": "3 C at 2.18 Å, 3 Ga at 2.82 Å and 9 Ta (3 at 3.04 and 6 at 3.12 Å)", "Nb": "3 C at 2.18 Å, 3 Ga at 2.82 Å and 9 Nb (3 at 3.05 and 6 at 3.12 Å)", "Ga": "3 Ta at 2.82 Å, 3 Nb at 2.82 Å and 6 Ga at 3.12 Å [anticuboctahedron]", "C1": "6 Ta at 2.18 Å [CTa₆ octahedron]", "C2": "6 Nb at 2.18 Å [CNb₆ octahedron]"}, "lowest_mixture_of_other_formulas": [{"formula": "TaNb2GaC2", "space_group": "P6_3/mmc", "share_of_atoms": 0.488, "formation_energy_eV_per_atom": -0.666, "structure_is_from": "our own calculations"}, {"formula": "Ta2C", "space_group": "P-3m1", "share_of_atoms": 0.253, "formation_energy_eV_per_atom": -0.698, "structure_is_from": "the Materials Project"}, {"formula": "Nb5Ga13", "space_group": "Cmmm", "share_of_atoms": 0.209, "formation_energy_eV_per_atom": -0.363, "structure_is_from": "the Materials Project"}, {"formula": "Nb10Ga6C", "space_group": "P-31m", "share_of_atoms": 0.049, "formation_energy_eV_per_atom": -0.494, "structure_is_by_analogy": true}], "energy_above_that_mixture_meV_per_atom": 11}, "structure": {"cell": {"a": 3.12, "c": 13.574}, "sites": [["Ta", "2d", "1/3", "2/3", 0.0904], ["Nb", "2d", "1/3", "2/3", 0.4094], ["Ga", "2d", "1/3", "2/3", 0.7503], ["C", "1a", 0, 0, 0], ["C", "1b", 0, 0, 0.5]], "relaxed_in": "r²SCAN", "before_relaxation": {"source": "a calculated one from the Open Quantum Materials Database", "space_group": "P-3m1", "cell": {"a": 3.138, "c": 13.661}, "sites": [["Ta", "2d", "1/3", "2/3", 0.0897], ["Nb", "2d", "1/3", "2/3", 0.4097], ["Ga", "2d", "1/3", "2/3", 0.7499], ["C", "1a", 0, 0, 0], ["C", "1b", 0, 0, 0.5]]}}, "notes_on_the_results": {"notes": ["Through its 3 C, Ta shares edges with 3 Ta, and corners with 9 Ta (Ta–C–Ta 91 to 180°). Through its 3 C, Nb shares edges with 3 Nb, and corners with 9 Nb (Nb–C–Nb 91 to 180°). That count leaves out Ga.", "Another structure of this formula, one from OQMD in space group P6_3mc, lies 2 meV per atom below the crystal, which counts as a tie, and has nearly the same volume.", "No lower state came from starting with parallel or opposed spins."]}, "run_times": {"relaxation_and_ground_state": ["The learned potential PET-MAD, first guess at the structure, which DFT may not use (8 atoms): 10 s on 4 vCPUs (Intel Xeon).", "r²SCAN single point, 8 runs: from 8 s (8 atoms, 288 k-points, light settings) to 31 s (16 atoms, 144 k-points, spin-polarised, light settings) on 4 vCPUs (Intel Xeon), summing to 2.3 min.", "r²SCAN single point, 2 runs (16 atoms, 144 k-points, spin-polarised, light settings): 6 to 23 s each on 16 vCPUs (AMD EPYC).", "r²SCAN relaxation (8 atoms, 432 k-points, 5 steps): 8 s on 16 vCPUs (AMD EPYC).", "r²SCAN single point with band energies (8 atoms, 441 k-points, bands at 192 k-points): 23 s on 4 vCPUs (Intel Xeon).", "r²SCAN single point with density of states (8 atoms, 225 k-points, 1,800-point k-mesh for the density of states): 23 s on 4 vCPUs (Intel Xeon).", "r²SCAN+SOC single point with density of states (8 atoms, 225 k-points, 1,800-point k-mesh for the density of states): 12 s on 16 vCPUs (AMD EPYC).", "Together these used 26 vCPU-minutes."]}}